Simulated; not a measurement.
{"formula": "Ti5RhPt4", "space_group": "P4/mmm", "property": "Bader charges", "method": {"name": "r²SCAN, with Bader's analysis of the density", "program": "our DFT code", "known_error": "In our tests on over 100 crystals, our DFT code's and VASP's mean charges of an element differed by 0.01 e in the median, and by about 0.3 e at most, in perchlorates, where our DFT code's match a calculation with all the electrons."}, "notes": ["A Bader charge is not an oxidation state: in a salt it's usually smaller, and in an alloy it also counts how the atoms share the space.", "Our own script averages the atoms' charges, and gives any maximum of the density on a bond between two like atoms of a non-metal or metalloid to those atoms.", "Electrons between the atoms, as in an electride, count as an atom's unless the density has a maximum there.", "The values leave out spin–orbit coupling.", "The remaining notes are on the crystal's structure and ground state.", "r²SCAN can give a metal moments that are too large, or that the real one lacks, and can choose the wrong order."], "caution": "The crystal's structure or ground state is in some doubt; see the notes after the results.", "structure": {"cell": {"a": 2.834, "c": 18.989}, "sites": [["Ti", "1a", 0, 0, 0], ["Ti", "2g", 0, 0, 0.2029], ["Ti", "2g", 0, 0, 0.4062], ["Rh", "1d", 0.5, 0.5, 0.5], ["Pt", "2h", 0.5, 0.5, 0.1017], ["Pt", "2h", 0.5, 0.5, 0.3046]], "relaxed_in": "r²SCAN", "starting_structure": "a calculated one from the Alexandria database"}, "values": {"mean_charges_e": {"Ti": 1.41, "Rh": -1.4, "Pt": -1.41}, "mean_basin_volumes_Å3": {"Ti": 9.8, "Rh": 19.2, "Pt": 21.1}}, "ground_state": {"method": "r²SCAN", "program": "our DFT code", "energy_above_hull_meV_per_atom": 28, "magnetic_order": "antiferromagnetic", "kind_of_order_is_decided_in_this_method": false}, "notes_on_the_results": {"notes": ["The remaining notes are on the crystal's structure and ground state.", "The magnetic order is undecided, since the lowest states are too close to rank with confidence."]}, "run_times": {"this_property": ["Our DFT code, r²SCAN single point with Bader charges (20 atoms, 288 k-points, spin-polarised): 84 s on 16 vCPUs (AMD EPYC)."]}}